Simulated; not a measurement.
{"subject": "A step of wet etching: the Ge–H bond of Ge(SiH₃)F₂–H, attacked in water by OH⁻, with 3 further water molecules", "context": "The cluster is a free molecule that stands for one site of SiGe, with no lattice to hold it. The etchant is met in TMAH, KOH and ammonia baths. Clusters and etchants are crossed systematically, so this needn't be a workable etch, and one step's rate isn't a film's etch rate.", "cluster_smiles": "[F][Ge:1]([F])([SiH3])[H:2]", "etchant_smiles": "[OH-:3]", "numbered_atoms": "1 is the centre, 2 leaves it, and 3 or an atom like it attacks. Protons on N, O, S and halogens are free to move, so the names are of the starting forms.", "total_charge": -1, "method": {"search": "A learned potential (OrbMol-v2), with a correction for the solvent that we fitted to DFT, searched at random for the complexes, intermediates and saddles, with protons passing directly or by way of the other molecules. It kept only paths on which the named etchant breaks the named bond, though a water may bind the centre too, and which leave the cluster's other bonds whole. So an attack by another of the molecules, on another bond or on a capping group may be faster. Most of that search ran on a quicker network that we taught to copy the potential, which then refined the lowest. All structures are closed shells, so no path by way of radicals, or of the solid's own electrons and holes, was searched.", "structures_and_vibrations": "B3LYP-D4 in PySCF, in a C-PCM continuum of water with SMD's radii (but at least 2 Å for metals), then converged the lowest candidates, followed each saddle downhill to both its ends by relaxations in short steps, and gave the vibrations, by differences of its forces. Its basis is def2-SVP on H to F, and def2-TZVP on heavier atoms without the main groups' f functions, with diffuse functions on N, chalcogens and halogens. Every structure, vibration and energy here is from DFT or beyond. ", "energies": "Final energies are single points by PySCF, in the def2-TZVPD basis with density fitting, in SMD's continuum of water at 25 °C, with SMD18's radii for Br and I and at least 2 Å for each metal. Elements past Kr have def2's scalar-relativistic core potentials, and there is no other relativity, no spin–orbit coupling and no counterpoise correction. The second continuum is C-PCM, with 1.2 times the van der Waals radii (1.32 Å for H, and at least 2.4 Å for metals) and no surface tensions. The values in a vacuum are on the same structures. There most ions with two or more negative charges don't bind their last electrons, which only the basis holds in. CCSD(T) is a composite estimate of its basis limit in a vacuum, with ωB97M-V's solvation energy added: Hartree–Fock in quadruple zeta, MP2's correlation extrapolated from triple and quadruple zeta (both by PySCF), and Psi4's DLPNO-CCSD(T) less its local MP2 in triple zeta, with its normal cut-offs, but for a tight one on pairs and looser ones on triples. The bases are jun-cc-pV(n+d)Z for H, B to F and Al to Cl, cc-pwCVnZ for the d block, and aug-cc-pwCVnZ less its highest diffuse shell for the heavier p block, with core potentials from Cu on. The d block's outer cores and the heavier p block's d shells are correlated, and other cores are frozen. On 14 small reactions of ours, the local approximation was 0.014 eV (0.6% of their mean size) from canonical CCSD(T) on average, and at most 0.04 eV (3%), and bound every complex a little too weakly.", "charges_and_bond_orders": "Charges, Wiberg's bond orders (both in intrinsic atomic orbitals) and frontier levels are ωB97M-V's in SMD. Atoms are numbered by their lines in that point's own structure, and angles are in degrees.", "free_energies": "A free energy adds to each method's energy the zero-point and thermal terms of a rigid rotor and harmonic oscillator, with Grimme's free-rotor entropy for soft modes, at 1 mol/L. Each state is the lowest arrangement that was found for it, with no symmetry number or entropy of conformers, so values are for one bond. Changes of conformer and of hydrogen bonds, the moves of protons away from an intermediate's centre or within the reactants' and products' complexes, and a metal's uptake of water are all taken to be fast.", "barriers_and_rates": "The barrier is the largest rise in free energy along the path, from the separate reactants, their complex, or any intermediate that is reached before that rise's top. B3LYP-D4, with estimated thermal terms, judges which minima off the path are so reached. But where such a minimum seemed deep enough to raise the barrier, and its way in lay within about 30 kJ/mol of that top, ωB97M-V at 25 °C settles it for all methods. Every method's barrier is along the path that is lowest by ωB97M-V, which needn't be its own lowest. Rates are Eyring's, with no tunnelling or recrossing. The continuum is that of pure water at 25 °C at every temperature, which is a rough stand-in for a hot or concentrated bath, and its own entropy is counted in the energy. Bringing molecules together costs a gas's entropy here, so a barrier from the separate reactants probably grows too fast with temperature, by roughly 15 kJ/mol in 100 K, and these rates give no reliable activation energy."}, "known_errors": "These calculations missed their check against measurements, in every method. On 31 measured rates of molecules in water, ωB97M-V's barriers are 13 kJ/mol (17%) off on average, which is over a hundredfold in rate. It orders 49 of 53 clearly different pairs of molecules' rates rightly, but its differences are about as far off as the measured ones are large. Against 19 etch rates of Si, Ge and their compounds, each taken as one site's barrier, it's 27 kJ/mol (30%) off, and orders only 16 of 21 clear pairs rightly, so it doesn't predict selectivities. Its 22 activation energies are 30 kJ/mol (51%) too low on average. No molecule tested an oxidation, fluoride's attack on Si, or any bond of Si or Ge but Si–O, and nothing tested HfO₂, ZrO₂, a low-k film or any III–V compound but AlN. For bonds of Ge, ωB97M-V rightly makes SiGe slower than Si in TMAH, but with a barrier 40 kJ/mol (46%) too high. That of Ge in H₂O₂ is 57 (83%) too high, which wrongly makes it slower than Si there, though it really etches far faster. Water's own path also runs in such a bath, so a barrier above water's doesn't mean that this etchant slows the step. In our own tests, three new searches in place of the one, with an earlier and less thorough way of following them up, moved 102 barriers by 4 kJ/mol (6%) on average, 13 of them by over 10, and by at most 26. Converging and vibrating the structures again in a triple-zeta basis on every atom moved 21 smaller cases' barriers by 1.2 kJ/mol (1.4%) on average, and by at most 4. The forces leave out the grid's response. Adding it, on a finer grid, moved 34 structures' free energies by 0.3 kJ/mol on average (0.4% of a typical barrier), and by at most 3.", "separate_reactants": {"about": "The zero of every level is the cluster alone at 1 mol/L, and the etchant together with its waters at 1 mol/L, each in the continuum.", "cluster": {"centre": "Ge2", "centre's_charge": 1.15, "centre's_neighbours": [{"atoms": "Ge2–H5", "group": "H, which leaves", "length_ang": 1.532, "bond_order": 0.91, "charge": -0.08}, {"atoms": "Ge2–F1", "group": "F", "length_ang": 1.792, "bond_order": 0.61, "charge": -0.59, "hydrogen_bonds_accepted": 0, "angle_from_the_leaving_atom": 105}, {"atoms": "Ge2–F3", "group": "F", "length_ang": 1.792, "bond_order": 0.61, "charge": -0.59, "hydrogen_bonds_accepted": 0, "angle_from_the_leaving_atom": 105}, {"atoms": "Ge2–Si4", "group": "SiH₃", "length_ang": 2.399, "bond_order": 0.94, "charge": 0.45, "angle_from_the_leaving_atom": 128}], "highest_filled_eV": -10.631, "lowest_empty_eV": 1.048}, "etchant_with_its_waters": {"molecules": "OH⁻ + 3 H₂O", "highest_filled_eV": -9.85}}, "mechanism": "associative: the centre takes a new group, and the bond breaks afterwards", "lowest_path_found": [{"point": "held point 1", "what": "No lower saddle was found for this part, in which Ge2–O7 forms and H15 moves from O7 to O9. In its place this is the structure relaxed with Ge2–O7 held apart, from which DFT falls to the bonded side when it's let go.", "force_left_on_that_bond_eV_per_ang": 0.06, "free_energy_at_25_C_kJ_per_mol": {"ωB97M-V": 32.3, "PBE0-D3(BJ)": 34.8, "r²SCAN-D4": 31.1, "LC-ωPBE-D3(BJ)": 35.7, "CCSD(T)": 35.5, "ωB97M-V in C-PCM": 36.3}, "energy_without_thermal_terms_by_ωB97M-V_kJ_per_mol": -27.1, "centre": "Ge2", "centre's_charge": 1.13, "centre's_neighbours": [{"atoms": "Ge2–H5", "group": "H, which leaves", "length_ang": 1.531, "bond_order": 0.91, "charge": -0.08}, {"atoms": "Ge2–F1", "group": "F", "length_ang": 1.799, "bond_order": 0.6, "charge": -0.58, "hydrogen_bonds_accepted": 1, "angle_from_the_leaving_atom": 104}, {"atoms": "Ge2–F3", "group": "F", "length_ang": 1.796, "bond_order": 0.61, "charge": -0.59, "hydrogen_bonds_accepted": 0, "angle_from_the_leaving_atom": 104}, {"atoms": "Ge2–Si4", "group": "SiH₃", "length_ang": 2.398, "bond_order": 0.94, "charge": 0.46, "angle_from_the_leaving_atom": 130}, {"atoms": "Ge2–O7", "group": "OH₂", "length_ang": 3.458, "bond_order": 0, "charge": -0.87, "hydrogen_bonds_accepted": 0, "angle_from_the_leaving_atom": 66}], "other_imaginary_modes_counted_as_real_per_cm": ["43i"]}, {"point": "intermediate 1", "what": "an adduct", "molecules": "GeSiH₅OF₂⁻ + 3 H₂O", "free_energy_at_25_C_kJ_per_mol": {"ωB97M-V": -51.4, "PBE0-D3(BJ)": -43.6, "r²SCAN-D4": -50.8, "LC-ωPBE-D3(BJ)": -47.0, "CCSD(T)": -43.8, "ωB97M-V in C-PCM": -50.9}, "energy_without_thermal_terms_by_ωB97M-V_kJ_per_mol": -123.7, "centre": "Ge2", "centre's_charge": 1.08, "centre's_neighbours": [{"atoms": "Ge2–H5", "group": "H, which leaves", "length_ang": 1.535, "bond_order": 0.9, "charge": -0.12}, {"atoms": "Ge2–F1", "group": "F", "length_ang": 1.939, "bond_order": 0.41, "charge": -0.66, "hydrogen_bonds_accepted": 1, "angle_from_the_leaving_atom": 92}, {"atoms": "Ge2–F3", "group": "F", "length_ang": 1.993, "bond_order": 0.37, "charge": -0.66, "hydrogen_bonds_accepted": 1, "angle_from_the_leaving_atom": 90}, {"atoms": "Ge2–Si4", "group": "SiH₃", "length_ang": 2.391, "bond_order": 0.94, "charge": 0.4, "angle_from_the_leaving_atom": 128}, {"atoms": "Ge2–O6", "group": "OH", "length_ang": 1.839, "bond_order": 0.69, "charge": -0.85, "hydrogen_bonds_accepted": 1, "angle_from_the_leaving_atom": 114}]}, {"point": "held point 2", "what": "No lower saddle was found for this part, in which Ge2–H5 breaks. In its place this is the structure relaxed with Ge2–H5 held apart, from which DFT falls to the bonded side when it's let go.", "force_left_on_that_bond_eV_per_ang": 0.12, "free_energy_at_25_C_kJ_per_mol": {"ωB97M-V": 79.1, "PBE0-D3(BJ)": 79.3, "r²SCAN-D4": 70.1, "LC-ωPBE-D3(BJ)": 88.3, "CCSD(T)": 90.0, "ωB97M-V in C-PCM": 70.3}, "energy_without_thermal_terms_by_ωB97M-V_kJ_per_mol": 21.4, "centre": "Ge2", "centre's_charge": 1.4, "centre's_neighbours": [{"atoms": "Ge2–H5", "group": "H, which leaves", "length_ang": 3.106, "bond_order": 0.05, "charge": -0.56}, {"atoms": "Ge2–F1", "group": "F", "length_ang": 1.784, "bond_order": 0.61, "charge": -0.59, "hydrogen_bonds_accepted": 0, "angle_from_the_leaving_atom": 84}, {"atoms": "Ge2–F3", "group": "F", "length_ang": 1.787, "bond_order": 0.6, "charge": -0.59, "hydrogen_bonds_accepted": 0, "angle_from_the_leaving_atom": 176}, {"atoms": "Ge2–Si4", "group": "SiH₃", "length_ang": 2.394, "bond_order": 0.91, "charge": 0.45, "angle_from_the_leaving_atom": 64}, {"atoms": "Ge2–O6", "group": "OH", "length_ang": 1.773, "bond_order": 0.82, "charge": -0.86, "hydrogen_bonds_accepted": 1, "angle_from_the_leaving_atom": 82}], "other_imaginary_modes_counted_as_real_per_cm": ["3i"]}, {"point": "intermediate 2", "what": "an intermediate with the bond broken and a new group on the centre", "molecules": "GeSiH₄OF₂ + H⁻ + 3 H₂O", "free_energy_at_25_C_kJ_per_mol": {"ωB97M-V": 74.7, "PBE0-D3(BJ)": 79.4, "r²SCAN-D4": 65.7, "LC-ωPBE-D3(BJ)": 85.3, "CCSD(T)": 88.2, "ωB97M-V in C-PCM": 61.3}, "energy_without_thermal_terms_by_ωB97M-V_kJ_per_mol": 13.4, "centre": "Ge2", "centre's_charge": 1.39, "centre's_neighbours": [{"atoms": "Ge2–H5", "group": "H, which leaves", "length_ang": 3.488, "bond_order": 0, "charge": -0.54}, {"atoms": "Ge2–F1", "group": "F", "length_ang": 1.807, "bond_order": 0.57, "charge": -0.61, "hydrogen_bonds_accepted": 0, "angle_from_the_leaving_atom": 108}, {"atoms": "Ge2–F3", "group": "F", "length_ang": 1.793, "bond_order": 0.59, "charge": -0.6, "hydrogen_bonds_accepted": 0, "angle_from_the_leaving_atom": 137}, {"atoms": "Ge2–Si4", "group": "SiH₃", "length_ang": 2.379, "bond_order": 0.91, "charge": 0.46, "angle_from_the_leaving_atom": 94}, {"atoms": "Ge2–O6", "group": "OH", "length_ang": 1.765, "bond_order": 0.84, "charge": -0.9, "hydrogen_bonds_accepted": 0, "angle_from_the_leaving_atom": 40}]}, {"point": "saddle 1", "what": "Between the two ends of its descents, H13 moves from O6 to H5.", "unstable_mode_per_cm": "751i", "that_mode_mostly_changes": ["H5–H13", "O6–H13"], "free_energy_at_25_C_kJ_per_mol": {"ωB97M-V": 76.8, "PBE0-D3(BJ)": 75.4, "r²SCAN-D4": 60.9, "LC-ωPBE-D3(BJ)": 87.3, "CCSD(T)": 85.3, "ωB97M-V in C-PCM": 67.0}, "energy_without_thermal_terms_by_ωB97M-V_kJ_per_mol": 18.2, "centre": "Ge2", "centre's_charge": 1.39, "centre's_neighbours": [{"atoms": "Ge2–H5", "group": "H, which leaves", "length_ang": 3.446, "bond_order": 0, "charge": -0.47}, {"atoms": "Ge2–F1", "group": "F", "length_ang": 1.796, "bond_order": 0.59, "charge": -0.6, "hydrogen_bonds_accepted": 0, "angle_from_the_leaving_atom": 138}, {"atoms": "Ge2–F3", "group": "F", "length_ang": 1.809, "bond_order": 0.56, "charge": -0.58, "hydrogen_bonds_accepted": 1, "angle_from_the_leaving_atom": 101}, {"atoms": "Ge2–Si4", "group": "SiH₃", "length_ang": 2.391, "bond_order": 0.9, "charge": 0.45, "angle_from_the_leaving_atom": 100}, {"atoms": "Ge2–O6", "group": "OH", "length_ang": 1.743, "bond_order": 0.92, "charge": -0.93, "hydrogen_bonds_accepted": 0, "angle_from_the_leaving_atom": 36}], "other_changing_bonds": [{"atoms": "H5–H13", "length_ang": 1.147, "bond_order": 0.36}, {"atoms": "O6–H13", "length_ang": 1.126, "bond_order": 0.51}]}, {"point": "the products' complex", "molecules": "GeSiH₅O₂F₂⁻ + H₂ + 2 H₂O", "free_energy_at_25_C_kJ_per_mol": {"ωB97M-V": -75.8, "PBE0-D3(BJ)": -60.6, "r²SCAN-D4": -79.1, "LC-ωPBE-D3(BJ)": -67.7, "CCSD(T)": -67.4, "ωB97M-V in C-PCM": -84.8}, "energy_without_thermal_terms_by_ωB97M-V_kJ_per_mol": -126.6, "centre": "Ge2", "centre's_charge": 1.39, "centre's_neighbours": [{"atoms": "Ge2–H5", "group": "H₂, which leaves", "length_ang": 4.309, "bond_order": 0, "charge": 0.0}, {"atoms": "Ge2–F1", "group": "F", "length_ang": 1.927, "bond_order": 0.43, "charge": -0.68, "hydrogen_bonds_accepted": 0}, {"atoms": "Ge2–F3", "group": "F", "length_ang": 1.914, "bond_order": 0.42, "charge": -0.65, "hydrogen_bonds_accepted": 1}, {"atoms": "Ge2–Si4", "group": "SiH₃", "length_ang": 2.389, "bond_order": 0.9, "charge": 0.38}, {"atoms": "Ge2–O6", "group": "OH", "length_ang": 1.829, "bond_order": 0.68, "charge": -0.85, "hydrogen_bonds_accepted": 1}, {"atoms": "Ge2–O9", "group": "OH", "length_ang": 1.814, "bond_order": 0.73, "charge": -0.89, "hydrogen_bonds_accepted": 0}]}], "barrier": {"at_25_C_kJ_per_mol": {"ωB97M-V": 130.5, "PBE0-D3(BJ)": 123.1, "r²SCAN-D4": 120.9, "LC-ωPBE-D3(BJ)": 135.3, "CCSD(T)": 133.7, "ωB97M-V in C-PCM": 121.2}, "range_over_the_methods_kJ_per_mol": 14.4, "that_range_as_percent_of_ωB97M-V's_barrier": 11, "by_ωB97M-V_it_runs": "from intermediate 1 to held point 2", "its_parts_by_ωB97M-V_kJ_per_mol": {"energy_in_a_vacuum": 161.8, "the_continuum": -16.6, "zero_point_energy": -14.7, "thermal_enthalpy": -2.6, "minus_T_times_entropy": 2.7}, "the_same_rise_by_the_structures'_B3LYP-D4_kJ_per_mol": 138.0}, "rates": [{"celsius": 25, "barrier_by_ωB97M-V_kJ_per_mol": 130.5, "log10_of_the_rate_per_second_with_1_mol_per_L_of_etchant": {"ωB97M-V": -10.1, "PBE0-D3(BJ)": -8.8, "r²SCAN-D4": -8.4, "LC-ωPBE-D3(BJ)": -10.9, "CCSD(T)": -10.6, "ωB97M-V in C-PCM": -8.4}, "log10_of_the_dilute_rate_constant_from_the_separate_reactants_by_ωB97M-V_L_per_mol_s": -1.1}, {"celsius": 80, "barrier_by_ωB97M-V_kJ_per_mol": 131.0, "log10_of_the_rate_per_second_with_1_mol_per_L_of_etchant": {"ωB97M-V": -6.5, "PBE0-D3(BJ)": -5.4, "r²SCAN-D4": -5.1, "LC-ωPBE-D3(BJ)": -7.2, "CCSD(T)": -7.0, "ωB97M-V in C-PCM": -5.1}}], "another_path": {"mechanism": "associative: the centre takes a new group, and the bond breaks afterwards", "points": ["held point 1", "intermediate 1", {"point": "saddle 2", "what": "Between the two ends of its descents, Ge2–H5 breaks, H13 moves from O6 to O8 and H16 moves from O8 to H5.", "unstable_mode_per_cm": "739i", "that_mode_mostly_changes": ["O8–H16", "H5–H16"], "free_energy_at_25_C_kJ_per_mol": {"ωB97M-V": 86.4, "PBE0-D3(BJ)": 79.2, "r²SCAN-D4": 63.1, "LC-ωPBE-D3(BJ)": 91.7, "CCSD(T)": 97.4, "ωB97M-V in C-PCM": 74.9}, "energy_without_thermal_terms_by_ωB97M-V_kJ_per_mol": 24.1, "centre": "Ge2", "centre's_charge": 1.33, "centre's_neighbours": [{"atoms": "Ge2–H5", "group": "H₂, which leaves", "length_ang": 2.119, "bond_order": 0.2, "charge": -0.26}, {"atoms": "Ge2–F1", "group": "F", "length_ang": 1.794, "bond_order": 0.59, "charge": -0.59, "hydrogen_bonds_accepted": 0, "angle_from_the_leaving_atom": 81}, {"atoms": "Ge2–F3", "group": "F", "length_ang": 1.825, "bond_order": 0.54, "charge": -0.63, "hydrogen_bonds_accepted": 0, "angle_from_the_leaving_atom": 174}, {"atoms": "Ge2–Si4", "group": "SiH₃", "length_ang": 2.388, "bond_order": 0.91, "charge": 0.44, "angle_from_the_leaving_atom": 79}, {"atoms": "Ge2–O6", "group": "OH", "length_ang": 1.785, "bond_order": 0.79, "charge": -0.87, "hydrogen_bonds_accepted": 1, "angle_from_the_leaving_atom": 88}], "other_changing_bonds": [{"atoms": "H5–H16", "length_ang": 0.941, "bond_order": 0.55}, {"atoms": "O8–H16", "length_ang": 1.348, "bond_order": 0.32}]}, "the products' complex"], "barrier_at_25_C_kJ_per_mol": {"ωB97M-V": 137.8, "PBE0-D3(BJ)": 122.8, "r²SCAN-D4": 113.8, "LC-ωPBE-D3(BJ)": 138.7, "CCSD(T)": 141.1, "ωB97M-V in C-PCM": 125.8}}, "net_reaction": {"about": "That bond's reaction with the neutral reagent, between separate molecules in the continuum with no explicit water, each at 1 mol/L but for water, which is pure. Against eight measured equilibria, ωB97M-V's net reactions are 28 kJ/mol (109%) too favourable for the four in which HF replaces a borate's OH, and 6 (47%) off on average for the rest.", "smiles": "O + [F][GeH]([F])[SiH3] >> [H][H] + [OH][Ge]([F])([F])[SiH3]", "free_energy_at_25_C_kJ_per_mol": {"ωB97M-V": -24.3, "PBE0-D3(BJ)": -18.8, "r²SCAN-D4": -31.9, "LC-ωPBE-D3(BJ)": -19.9, "CCSD(T)": -23.1, "ωB97M-V in C-PCM": -31.6}, "energy_without_thermal_terms_by_ωB97M-V_kJ_per_mol": -10.5}, "starts_in_the_search": 8278, "doubts": ["Some of these results are doubtful; see the notes after them."], "series": ["Ge–H, with F or SiH₃ on the centre, in which what changes is the number of SiH₃ groups on the centre", "Ge(SiH₃)–H, with H or F on the centre, in which what changes is the number of F groups on the centre", "Ge(SiH₃)F₂–H with each etchant"], "structures_ang": {"the separate cluster": ["F -2.261 0.226 0.529", "Ge -0.647 0.895 0.132", "F -0.197 1.539 1.743", "Si 0.812 -0.946 -0.356", "H -0.934 2.135 -0.721", "H 2.183 -0.404 -0.483", "H 0.347 -1.556 -1.623", "H 0.698 -1.888 0.780"], "held point 1": ["F 1.195 1.003 -1.727", "Ge -0.030 -0.314 -1.777", "F -0.112 -0.526 -3.558", "Si -2.152 0.569 -1.091", "H 0.722 -1.554 -1.286", "O 0.780 2.419 0.825", "O -1.312 -1.651 1.143", "O 2.775 -0.877 0.953", "O 0.515 0.039 1.902", "H -3.142 -0.522 -1.216", "H -2.448 1.649 -2.065", "H -2.060 1.107 0.278", "H 0.663 1.517 1.272", "H -0.827 -2.376 0.723", "H -0.591 -1.001 1.455", "H 2.555 -1.199 0.067", "H 1.894 -0.532 1.326", "H 1.003 2.190 -0.091", "H 0.571 0.059 2.868"], "intermediate 1": ["F 1.457 1.075 1.763", "Ge -0.062 -0.120 1.607", "F -1.717 -1.206 1.372", "Si 1.103 -1.711 0.256", "H -0.268 -0.133 3.128", "O -0.940 1.246 0.743", "O 2.447 1.873 -0.649", "O -2.723 -1.094 -1.119", "O -0.096 1.462 -1.853", "H 0.822 -3.079 0.759", "H 2.569 -1.480 0.268", "H 0.603 -1.599 -1.138", "H -1.881 1.019 0.677", "H 2.158 1.617 0.254", "H 1.632 1.759 -1.183", "H -2.363 -1.158 -0.204", "H -2.191 -0.400 -1.535", "H -0.451 1.368 -0.933", "H -0.100 0.562 -2.212"], "held point 2": ["F -0.071 -2.286 0.595", "Ge 0.561 -0.836 1.420", "F 0.645 -1.533 3.063", "Si 2.708 -0.136 0.626", "H 0.605 0.387 -1.435", "O -0.838 0.238 1.603", "O -0.563 2.148 -0.242", "O -1.397 -0.805 -2.249", "O -3.054 -0.689 -0.003", "H 2.636 1.316 0.380", "H 3.655 -0.437 1.730", "H 3.026 -0.942 -0.568", "H -0.764 1.030 0.993", "H -0.045 1.459 -0.802", "H 0.092 2.825 -0.013", "H -1.712 -0.280 -3.000", "H -0.567 -0.312 -1.928", "H -2.395 -0.416 0.665", "H -2.523 -0.732 -0.832"], "intermediate 2": ["F -1.628 -0.709 -2.576", "Ge -0.632 0.306 -1.461", "F -0.624 1.761 -2.510", "Si 1.515 -0.700 -1.271", "H -1.523 -0.466 1.821", "O -1.812 0.772 -0.234", "O 1.051 2.030 0.058", "O -0.663 -2.222 0.233", "O 0.481 0.844 2.462", "H 1.444 -2.029 -1.919", "H 1.890 -0.791 0.151", "H 2.452 0.172 -2.017", "H -1.696 0.259 0.651", "H 0.521 2.839 0.006", "H 0.855 1.656 0.954", "H -1.023 -1.593 0.926", "H -1.453 -2.611 -0.170", "H -0.328 0.284 2.228", "H 1.173 0.198 2.670"], "saddle 1": ["F 0.535 -1.413 -3.172", "Ge 0.051 -0.539 -1.679", "F -0.134 -2.004 -0.634", "Si -2.073 0.510 -2.000", "H 1.468 1.668 0.556", "O 1.543 0.223 -1.195", "O 2.010 0.023 2.412", "O -0.330 -1.427 2.132", "O -1.042 0.990 0.775", "H -2.469 0.200 -3.397", "H -1.902 1.966 -1.830", "H -3.029 -0.093 -1.051", "H 1.487 0.942 -0.331", "H 2.816 -0.445 2.145", "H 1.846 0.683 1.679", "H -0.254 -1.822 1.244", "H 0.546 -0.995 2.278", "H -0.945 0.177 1.315", "H -0.124 1.357 0.753"], "the products' complex": ["F -0.871 2.236 0.471", "Ge -0.832 0.368 0.939", "F -0.971 -1.502 1.322", "Si 1.435 0.557 1.666", "H -1.050 2.483 -2.808", "O -1.244 -0.038 -0.796", "O 0.862 -1.269 -2.069", "O 0.958 -3.033 0.131", "O -2.287 0.612 1.994", "H 1.874 -0.649 2.408", "H 2.281 0.737 0.460", "H 1.560 1.752 2.537", "H -1.361 0.792 -1.287", "H 1.598 -0.640 -2.029", "H 1.032 -2.493 -0.686", "H -0.831 1.889 -3.232", "H 0.259 -2.564 0.634", "H 0.105 -0.796 -1.643", "H -2.517 1.555 1.989"], "saddle 2": ["F 0.676 -3.152 -0.789", "Ge -0.269 -1.628 -0.727", "F -1.802 -2.451 -1.280", "Si 0.114 0.054 -2.379", "H 1.615 -0.879 -0.110", "O -0.846 -1.361 0.941", "O 0.158 2.447 1.261", "O 1.119 0.071 1.906", "O -2.281 1.145 0.751", "H -1.030 0.153 -3.316", "H 0.309 1.310 -1.623", "H 1.354 -0.343 -3.085", "H -0.145 -0.879 1.477", "H 0.564 2.664 0.409", "H 0.602 1.594 1.546", "H 1.490 -0.473 0.730", "H 1.795 -0.185 2.551", "H -1.472 1.683 0.905", "H -1.951 0.228 0.831"]}, "notes_on_the_results": {"doubts": ["The highest point of the climb is held point 2, and no saddle, so the barrier is only a rough one."]}, "run_times": ["search by a learned potential (OrbMol-v2) plus a model of solvation, 2 runs (11 to 19 atoms): 298 to 1,418 s each on 16 vCPUs (AMD EPYC).", "convergence of saddles, with the descents to their ends, by B3LYP-D4 in C-PCM water, in PySCF, 4 runs (19 atoms): 321 to 540 s each on 8 vCPUs (AMD EPYC).", "relaxation of the lowest candidates by B3LYP-D4 in C-PCM water, in PySCF, 5 runs (19 atoms): 28 to 282 s each on 8 vCPUs (AMD EPYC).", "vibrations by B3LYP-D4 in C-PCM water, in PySCF, 7 runs (19 atoms): 239 to 436 s each on 16 vCPUs (AMD EPYC, Intel Xeon).", "def2-TZVPD single points in PySCF, in four functionals in SMD water, and in ωB97M-V also in C-PCM and a vacuum, 12 runs (2 to 19 atoms): 5 to 662 s each on 4 vCPUs (AMD EPYC, Intel Xeon).", "search by a learned potential (OrbMol-v2) plus a model of solvation, 4 runs (2 to 9 atoms): 10 to 177 s each on 4 vCPUs (AMD EPYC).", "relaxation of the lowest candidates by B3LYP-D4 in C-PCM water, in PySCF, 5 runs (2 to 11 atoms): 12 to 108 s each on 4 vCPUs (AMD EPYC).", "vibrations by B3LYP-D4 in C-PCM water, in PySCF, 5 runs (2 to 11 atoms): 4 to 134 s each on 4 vCPUs (AMD EPYC, Intel Xeon)."]}